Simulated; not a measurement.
{"formula": "Hf2TiRu3", "space_group": "P4/mmm", "property": "optical response and colour of a metal", "method": {"name": "r²SCAN", "program": "dft", "known_error": "In our tests on 21 metals, its reflectance near 633 nm missed the measured one by 4 percentage points in the median, but by 19 to 28 in copper, TiN and AuAl₂, and in an earlier test by 38 in VN."}, "notes": ["The spectrum is that of independent particles, without local fields or spin–orbit coupling. The free electrons' damping isn't calculated, but taken as 0.1 eV. The transitions between bands are smeared by 0.1 eV, and their lifetimes, which would smooth peaks and dips, are left out.", "A reflectance is a flat surface's at normal incidence, and the colour is that of its mirror reflection in daylight. They and ε are means over polarisations. The film is free-standing and has that mean ε, and the sunlight is AM1.5G. The sphere is far smaller than the wavelength, and a value for a range is a mean over photon energy.", "The lowest plasmon is taken as the first energy at which ε₁ rises through zero with an ε₂ under 2, or under 5 if that zero is sharp. The strongest peak of energy loss can lie far higher. Over 8 eV ε₁ often grazes zero, so the plasmon can be many eV wide, and another zero could have counted. Its energy hasn't been tested against measurement."], "structure": {"cell": {"a": 3.179, "c": 9.536}, "sites": [["Hf", "2g", 0, 0, 0.329], ["Ti", "1a", 0, 0, 0], ["Ru", "1d", 0.5, 0.5, 0.5], ["Ru", "2h", 0.5, 0.5, 0.1575]], "relaxed_in": "r²SCAN", "starting_structure": "a calculated one from the Alexandria database"}, "values": {"unscreened_plasma_energy_of_free_electrons_eV": 4.27, "polarisation_of_plasmon_and_onset": "none, as they are those of the mean ε", "lowest_plasmon_eV": 12.65, "interband_onset_eV": null, "reflectance_percent": {"450 nm": 52, "550 nm": 55, "633 nm": 55, "650 nm": 54}, "permittivity_at_633_nm": {"ε1": 15, "ε2": 28}, "interband_ε2": {"0.5 eV": 19, "0.75 eV": 27, "1 eV": 23, "1.25 eV": 21, "1.5 eV": 20, "2 eV": 28, "3 eV": 24, "5 eV": 16}, "colour_CIELAB": {"L*": 79, "a*": -1, "b*": 2, "C*": 2}, "sunlight_absorbed_by_an_opaque_piece_percent": 46, "daylight_through_a_10_nm_film_percent": 15, "width_of_hyperbolic_range_eV": 0.0, "absorption_of_a_small_sphere_in_water_um2_per_um3": {"400 to 700 nm": 8.5, "700 to 1350 nm": 4.0}, "mean_interband_ε2_from_800_to_2500_nm": 23}, "ground_state": {"method": "r²SCAN", "program": "dft", "energy_above_hull_meV_per_atom": 26, "magnetic_order": "none"}, "notes_on_the_results": {"notes": ["The mean ε₁ first rises through zero at 0.77 eV, but with an ε₂ of 30 that is too damped to count as a plasmon. The lowest zero that is sharp, or has little loss, is the plasmon at 12.65 eV.", "Up to 8 eV, the mean ε₂ of the transitions between bands has local peaks of 27 at 0.7 eV and 28 at 2.1 eV. It is already over 1 at 0.3 eV, the lowest energy that is looked at, so no onset is given. A clear window, in which it stays under 1 just above the plasmon, is looked for only where the plasmon lies under 5 eV.", "The absorption of a small sphere of it in water has no strong, clear peak between 0.5 and 5 eV, but rises to 34 μm² per μm³ by 5 eV. The sphere's plasmon needs ε₁ near −3.5 and a small ε₂.", "From 3.78 eV to 4.50 eV, ε₁ is negative for one polarisation and positive for another, and that is the widest of several such stretches. But to count as hyperbolic it has to be larger in size than ε₂ in both, and no such range is 0.05 eV wide. Within that stretch it comes nearest at 4.32 eV, where ε is −4.3 + 17i across c and 1.8 + 17i along c."]}, "run_times": {"this_property": ["r²SCAN single point with independent-particle optics (6 atoms, 588 k-points, 147-point k-mesh for the optics, 117 bands, k·p interpolation between the k-points): 81 s on 4 vCPUs (AMD EPYC)."]}}